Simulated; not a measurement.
{"material": "AlN with Sc on 41.7% of the cation sites, with the dopants in quasi-random arrangement 3, stress-free", "series": ["AlN with 20 Sc on cation sites, in a cell of 48 formula units, stress-free: the dopants' arrangement changes", "AlN with n Sc on cation sites, in a cell of 48 formula units, with the dopants in quasi-random arrangement 3, stress-free: the number n changes"], "method": "Plane-wave PAW DFT in our DFT code, with static nuclei, in a neutral periodic cell of 48 formula units, Al28Sc20N48. Structures were searched with the learned potential PET-MAD, which also proposed the steps, and relaxed on r²SCAN+rVV10's forces at the k-point (¼, ¼, ¼). Values in r²SCAN, PBEsol and LDA are each relaxed again in that functional, on its own lattice, and HSE06's are single points on the r²SCAN+rVV10 structures. Energies, gaps and charges are taken on four k-points that include Γ, after a search for lower electronic states, which also tries spin in the main method, and in the others if the gap is narrow. A gap is between the last filled and the first empty level there, a defect's included. The smooth cutoff is centred at 570 eV, or 510 eV in HSE06. The cell's size and c/a are free, and it keeps its hexagonal shape. The cations are in one fixed quasi-random arrangement. Coordinations are Hoppe's effective ones, with their weighted bond lengths. The dopants' and vacancies' sites aren't searched again in the reversed state, so it can differ in energy. Uniform reversal is a climbing elastic band on which the columns of atoms along c are held in step. The atoms are otherwise free. A barrier is its top over the starting state. That top wasn't tested for a second unstable direction, so a lower way may lie beside it. The polarisation is half the charge that a reversal moves along c, by Berry phases. Those phases, and the images' and the reversed state's energies, are at (¼, ¼, ¼). The steepest slope is the field along c at which the band's own path would run downhill throughout. Nothing is relaxed in a field, so it only estimates the intrinsic coercive field. Real films switch by nuclei and moving walls, at lower fields. The free path holds no atoms, and its barrier depends on the cell's size. It was searched with PET-MAD, on which its way between the saddles rests. The other methods have only the saddle that is highest in the main one.", "known_errors": ["The checks against measurements give mean differences, for r²SCAN+rVV10 unless another method is named. Our marks were set beforehand. A value's is in brackets, and changes between compositions or stresses have to be within 50% of their size, with 80% going the right way.", "The polarisation, against the remanent one of AlScN, AlBN, AlYN, AlGdN, GaScN and ZnMgO films: 7% off on 15 values (mark 10%); the changes are 37% off; 6 of 6 go the right way. This met our marks.", "The steepest slope of a uniform reversal's energy against its polarisation, in stress-free cells, against alloy films' coercive fields: 4.0 times as large on 9 values (mark 50%). This missed our marks. In clamped AlScN it's 6 times. Films switch by nuclei and moving walls.", "That slope's relative changes, against those of coercive fields: the changes are 39% off; 12 of 14 go the right way. This met our marks.", "Barriers have no measured values. Other dopants weren't checked, nor the effects of vacancies.", "VASP's r²SCAN+rVV10 differs by 1% on 6 barriers (of 228 meV per formula unit on average).", "In undoped crystals, on 24 barriers (of 409 meV per formula unit on average), the differences from the RPA are 3% for r²SCAN+rVV10, 4% for r²SCAN, 8% for PBEsol, 4% for LDA and 2% for HSE06.", "The free path is searched twice, the second time harder, and the lower sound one is kept. ", "Our DFT code warns that the Berry phases' mesh is coarse, but 2×2×4 k-points changed 7 polarisations by 0.2% at most.", "Another quasi-random arrangement of the dopants changed 12 uniform barriers by 4% on average, and 19 meV per formula unit at most."], "doubts": ["Some of these results are doubtful; see the notes after them."], "starting_state": {"r²SCAN+rVV10": {"a_A": 3.318, "c_A": 4.933, "c_over_a": 1.487, "mean_u": 0.4044, "least_and_most_buckling_of_a_column_A": [0.3, 0.59], "volume_per_cation_site_A3": 23.52, "by_element": {"Al": {"coordination": 4.0, "bond_A": 1.913, "bader_charge_e": 2.49}, "Sc": {"coordination": 4.0, "bond_A": 2.078, "bader_charge_e": 1.88}, "N": {"coordination": 3.8, "bond_A": 1.964, "bader_charge_e": -2.24}}}, "gap_eV": {"r²SCAN+rVV10": 3.51, "HSE06": 4.35}}, "uniform_reversal": {"by the layered hexagonal structure": {"motion": "Each buckled layer flattens, and buckles the other way.", "barrier_meV_per_formula_unit": {"r²SCAN+rVV10": 44.8, "r²SCAN": 53.4, "PBEsol": 22.1, "HSE06": 44.2}, "polarisation_uC_per_cm2": {"r²SCAN+rVV10": 99.1, "r²SCAN": 101.2, "PBEsol": 93.8, "LDA": 89.3}, "steepest_slope_as_a_field_there_and_back_MV_per_cm": {"r²SCAN+rVV10": [8.0, 6.8], "r²SCAN": [8.9, 7.8], "PBEsol": [4.6, 3.7], "LDA": [3.7, 3.6]}, "reversed_state's_energy_meV_per_formula_unit": {"r²SCAN+rVV10": 6.3, "r²SCAN": 6.1, "PBEsol": 5.7, "LDA": 6.0}, "r²SCAN+rVV10": {"anions'_mean_travel_against_the_cations_A": 0.948, "effective_charge_of_an_anion_over_that_travel_e": -3.07, "images": {"charge_switched_uC_per_cm2": [0.0, 7.5, 16.9, 28.4, 43.8, 60.9, 102.7, 138.0, 154.6, 169.5, 181.2, 190.7, 198.2], "energy_meV_per_formula_unit": [0.0, 3.4, 13.2, 26.4, 39.5, 44.1, 36.5, 44.2, 40.2, 29.5, 17.9, 9.4, 6.3], "largest_force_left_eV_per_A": 0.04}}, "top": {"r²SCAN+rVV10": {"a_A": 3.432, "c_A": 4.438, "c_over_a": 1.293, "mean_u": 0.5353, "least_and_most_buckling_of_a_column_A": [-0.19, -0.1], "volume_per_cation_site_A3": 22.64, "by_element": {"Al": {"coordination": 4.1, "bond_A": 1.949, "bader_charge_e": 2.5}, "Sc": {"coordination": 4.7, "bond_A": 2.111, "bader_charge_e": 1.88}, "N": {"coordination": 4.2, "bond_A": 2.004, "bader_charge_e": -2.24}}}, "gap_eV": {"r²SCAN+rVV10": 2.03, "HSE06": 2.84}}}}, "lowest_free_path_found": {"search": "PET-MAD relaxed 10 paths, towards 1 reversed state. The one that was kept, by its r²SCAN+rVV10 top, began as the route by the layered hexagonal structure, taken as a moving front. It has 4 high summits in PET-MAD, of which r²SCAN+rVV10 refined 1.", "barrier_meV_per_formula_unit": {"r²SCAN+rVV10": 37.3, "PBEsol": 16.6, "HSE06": 36.8}, "r²SCAN+rVV10": {"barrier_eV_per_cell": 1.79, "barrier_over_the_lowest_uniform_one": 0.83, "columns_at_the_top": {"under a fifth of the way": 0, "on their way": 24, "over four fifths of the way": 0}}, "top": {"r²SCAN+rVV10": {"a_A": 3.439, "c_A": 4.408, "c_over_a": 1.282, "mean_u": 0.4779, "least_and_most_buckling_of_a_column_A": [-0.19, 0.27], "volume_per_cation_site_A3": 22.58, "by_element": {"Al": {"coordination": 4.2, "bond_A": 1.954, "bader_charge_e": 2.5}, "Sc": {"coordination": 4.8, "bond_A": 2.118, "bader_charge_e": 1.88}, "N": {"coordination": 4.3, "bond_A": 2.012, "bader_charge_e": -2.25}}}, "gap_eV": {"r²SCAN+rVV10": 1.85, "HSE06": 2.67}}}, "changes": {"from": "AlN with Sc on 41.7% of the cation sites, stress-free", "the barrier to uniform reversal by the layered hexagonal structure, in meV per formula unit": {"r²SCAN+rVV10": 0.1, "r²SCAN": -0.3, "HSE06": 0.3, "methods_agree_on_the_sign": "too close to tell", "note": "In the other case the band may not take the lowest way."}, "the barrier on the lowest free path found, in meV per formula unit": {"r²SCAN+rVV10": -0.4, "PBEsol": 2.0, "HSE06": -0.3, "methods_agree_on_the_sign": "too close to tell among these, but there is no value in r²SCAN and LDA", "note": "The other case's record lists a doubt on this. The two paths differ in kind, as only one has its rows in step at its top."}, "the polarisation that reverses by the layered hexagonal structure, in μC/cm²": {"r²SCAN+rVV10": -3.4, "r²SCAN": -3.5, "PBEsol": -4.7, "LDA": -6.1, "methods_agree_on_the_sign": "yes"}}, "r²SCAN+rVV10_structure_at_the_top_by_the_layered_hexagonal_structure": {"cell_A": [[10.297, 0.0, 0.0], [0.0, 11.89, 0.0], [0.0, 0.0, 8.876]], "fractional_positions": {"Al": "0.0032 0.0065 0.9678; 0.1656 0.2402 0.9668; 0.0008 0.1667 0.2148; 0.1708 0.4025 0.2101; 0.9955 0.0103 0.4630; 0.1693 0.2444 0.4644; 0.0061 0.1647 0.7163; 0.9939 0.6633 0.7119; 0.1643 0.9246 0.7126; 0.3269 0.0031 0.9583; 0.3315 0.1640 0.2105; 0.4939 0.2493 0.4672; 0.3324 0.1662 0.7208; 0.5023 0.4153 0.7102; 0.3347 0.4944 0.9603; 0.4992 0.9199 0.2147; 0.3311 0.4894 0.4720; 0.3353 0.6616 0.7113; 0.4986 0.9221 0.7181; 0.8385 0.2439 0.9546; 0.6679 0.0041 0.4652; 0.8394 0.2426 0.4789; 0.6632 0.1686 0.7087; 0.8323 0.4104 0.7123; 0.8371 0.7562 0.9582; 0.6685 0.6782 0.2046; 0.8322 0.9213 0.2104; 0.6686 0.6692 0.7269", "Sc": "0.1748 0.4064 0.7248; 0.0035 0.4945 0.9669; 0.1631 0.7534 0.9617; 0.9915 0.6653 0.2203; 0.1648 0.9264 0.2211; 0.0075 0.4899 0.4709; 0.1640 0.7515 0.4759; 0.4984 0.2493 0.9678; 0.4950 0.4174 0.2258; 0.3370 0.0075 0.4769; 0.4937 0.7528 0.9657; 0.3306 0.6580 0.2234; 0.5018 0.7529 0.4726; 0.6637 0.0024 0.9732; 0.6704 0.1659 0.2307; 0.8360 0.4079 0.2217; 0.6697 0.5018 0.9664; 0.6681 0.5028 0.4735; 0.8290 0.7618 0.4738; 0.8361 0.9267 0.7249", "N": "0.9866 0.0090 0.2322; 0.1673 0.2403 0.2318; 0.0062 0.1681 0.4895; 0.1787 0.4011 0.4868; 0.0110 0.0084 0.7408; 0.1679 0.2347 0.7411; 0.9991 0.1680 0.9835; 0.1813 0.4023 0.9825; 0.0142 0.4874 0.2304; 0.1635 0.7532 0.2357; 0.9942 0.6634 0.4868; 0.1528 0.9283 0.4884; 0.9934 0.4993 0.7305; 0.1655 0.7510 0.7273; 0.9881 0.6691 0.9808; 0.1654 0.9299 0.9802; 0.3447 0.0067 0.2358; 0.4873 0.2438 0.2397; 0.3327 0.1777 0.4935; 0.4932 0.4101 0.4864; 0.3326 0.0004 0.7334; 0.4997 0.2510 0.7288; 0.3233 0.1599 0.9807; 0.4932 0.4217 0.9843; 0.3188 0.4873 0.2426; 0.5075 0.7570 0.2305; 0.3323 0.6506 0.4881; 0.5130 0.9255 0.4920; 0.3467 0.5013 0.7325; 0.4946 0.7537 0.7314; 0.3272 0.6516 0.9814; 0.4833 0.9254 0.9838; 0.6653 0.9907 0.2351; 0.8471 0.2404 0.2500; 0.6639 0.1681 0.4864; 0.8335 0.4017 0.4900; 0.6547 0.0094 0.7355; 0.8352 0.2438 0.7254; 0.6791 0.1739 0.9860; 0.8353 0.4002 0.9795; 0.6702 0.5185 0.2324; 0.8215 0.7623 0.2321; 0.6677 0.6707 0.5033; 0.8338 0.9387 0.4853; 0.6681 0.4971 0.7308; 0.8359 0.7475 0.7356; 0.6772 0.6793 0.9713; 0.8462 0.9170 0.9838"}}, "notes_on_the_results": {"doubts": ["In r²SCAN and LDA no saddle was found near the free path's top, so it has no value there."]}, "run_times": ["one route's r²SCAN+rVV10 relaxations and elastic bands in our DFT code, with starts and steps from PET-MAD (96 atoms): 436 s on 8 vCPUs (AMD EPYC).", "a search for paths with PET-MAD, and its r²SCAN+rVV10 saddles in our DFT code, 2 runs (96 atoms): 4,773 to 6,232 s each on 8 vCPUs (AMD EPYC, Intel Xeon).", "r²SCAN+rVV10 single points in our DFT code, with a search for lower electronic states and Bader charges (96 atoms): 1,158 s on 8 vCPUs (Intel Xeon).", "the phases, bands and saddle relaxed again in r²SCAN, in our DFT code, with steps from PET-MAD (96 atoms): 2,000 s on 8 vCPUs (Intel Xeon).", "r²SCAN single points in our DFT code, with a search for lower electronic states (96 atoms): 273 s on 8 vCPUs (Intel Xeon).", "the phases, bands and saddle relaxed again in PBEsol, in our DFT code, with steps from PET-MAD (96 atoms): 999 s on 8 vCPUs (Intel Xeon).", "PBEsol single points in our DFT code, with a search for lower electronic states (96 atoms): 161 s on 8 vCPUs (Intel Xeon).", "the phases, bands and saddle relaxed again in LDA, in our DFT code, with steps from PET-MAD (96 atoms): 1,715 s on 8 vCPUs (Intel Xeon).", "LDA single points in our DFT code, with a search for lower electronic states (96 atoms): 63 s on 8 vCPUs (Intel Xeon).", "HSE06 single points in our DFT code, with a search for lower electronic states (96 atoms): 1,133 s on 16 vCPUs (Intel Xeon).", "r²SCAN+rVV10 single points in our DFT code, with a search for lower electronic states and Berry phases (96 atoms): 772 s on 8 vCPUs (Intel Xeon).", "r²SCAN single points in our DFT code, with a search for lower electronic states and Berry phases (96 atoms): 1,228 s on 8 vCPUs (Intel Xeon).", "PBEsol single points in our DFT code, with a search for lower electronic states and Berry phases (96 atoms): 417 s on 8 vCPUs (Intel Xeon).", "LDA single points in our DFT code, with a search for lower electronic states and Berry phases (96 atoms): 84 s on 8 vCPUs (AMD EPYC)."]}